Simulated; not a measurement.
{"formula": "Y2Sn", "space_group": "P-62m", "property": "Mössbauer parameters", "of": {"nucleus": "119Sn"}, "method": {"name": "r²SCAN", "program": "dft", "known_error": "In our tests its isomer shifts missed 27 measured ones by 0.12 mm/s on average, and its splittings were typically a quarter off, and too large for tin(II)."}, "notes": ["The parameters are for atoms at rest. Velocities are for the γ ray of 23.87 keV. The splitting has the sign of eQVzz, for the excited level's tabulated quadrupole moment Q of −132 mb (Stone, IAEA, INDC(NDS)-0833, 2021). A site's number counts its element's sites in the structure's order.", "The hyperfine field rests on the calculated magnetic order, leaves out its orbital and dipolar parts, and isn't given as a value. At Sb in Pd₂MnSb it was 15% too large (Phys. Rev. C 13, OSTI 7362589).", "The isomer shift is against CaSnO₃ or SnO₂, from the density at the nucleus by a straight line that is fitted to the measured shifts of 27 sites. How well it ranks similar crystals hasn't been tested.", "Spin–orbit coupling is left out, which can move the gradients at and beside Sn. In our tests it moved some heavy elements' by next to nothing, and Bi's in Bi₂Se₃ by over half.", "The gradients are those of the magnetic state, whose order, uneven filling of the orbitals or slight distortion can give a site a gradient or an asymmetry that the structure's symmetry forbids.", "The remaining notes are on the crystal's structure and ground state.", "r²SCAN can give a metal moments that are too large, or that the real one lacks, and can choose the wrong order."], "structure": {"cell": {"a": 8.271, "c": 4.458}, "sites": [["Y", "3f", 0.409, 0, 0], ["Y", "3g", 0.7449, 0, 0.5], ["Sn", "1a", 0, 0, 0], ["Sn", "2d", "1/3", "2/3", 0.5]], "relaxed_in": "r²SCAN", "starting_structure": "a calculated one from the Open Quantum Materials Database"}, "values": {"sites": {"Sn1": {"isomer_shift_mm_per_s": 1.76, "quadrupole_splitting_mm_per_s": 0.93, "Vzz_1e21_V_per_m2": -11.3, "asymmetry": 0, "Vzz_axis": "along c", "contact_hyperfine_field_T": null}, "Sn2": {"isomer_shift_mm_per_s": 1.74, "quadrupole_splitting_mm_per_s": -0.48, "Vzz_1e21_V_per_m2": 5.79, "asymmetry": 0, "Vzz_axis": "along c", "contact_hyperfine_field_T": null}}, "mean_isomer_shift_mm_per_s": 1.75}, "ground_state": {"method": "r²SCAN", "program": "dft", "energy_above_hull_meV_per_atom": 25, "magnetic_order": "ferromagnetic"}, "notes_on_the_results": {"notes": ["At Sn1 the calculation gives a contact hyperfine field of −4.8 T, counted as positive along the crystal's net spin moment.", "At Sn2 the calculation gives a contact hyperfine field of −8.3 T, counted as positive along the crystal's net spin moment.", "By Löwdin's projections, Sn1's valence shell holds 1.31 s and 3.38 p electrons, of which the p orbital along the axis of Vzz holds 1.14 electrons, and the two across it 1.12 each on average; Sn2's valence shell holds 1.36 s and 3.38 p electrons, of which the p orbital along the axis of Vzz holds 1.09 electrons, and the two across it 1.15 each on average. These counts move charge from anions to cations, so they compare only between sites with like neighbours, and to about 0.03 electron. In our tests an imbalance of under 0.2 electron followed the gradient poorly. In a few test crystals an s electron was worth about +3.6 mm/s of shift, and a p electron −0.4."]}, "run_times": {"this_property": ["r²SCAN single point with electric field gradients, 2 runs (9 atoms, spin-polarised): 80 s (896 k-points) and 2.8 min (1,800 k-points) on 16 vCPUs (Intel Xeon).", "r²SCAN single point (9 atoms, 396 k-points, spin-polarised): 3.6 min on 4 vCPUs (Intel Xeon).", "Together these used 80 vCPU-minutes."]}}